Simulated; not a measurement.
{"material": "Pm-3m MgAg(100) on Cmcm Fe₃Al₂Si₄(021)", "family": "joints between two conductors", "design": {"substrate": "Fe3Al2Si4", "film": "MgAg", "fit": 1}, "method": "One abrupt interface between two stoichiometric slabs in vacuum, at 0 K, with the film strained to the substrate. Indices are on the axes of each space group's standard setting. Each crystal was relaxed beforehand in r²SCAN+rVV10 in VASP. The learned potential PET-MAD ranked its faces and endings, and with D3 chose the arrangement, and but for magnetic metals and some other magnets set the film's thinning and inner displacements and each slab's far face, which DFT holds as they are. r²SCAN+rVV10 in our DFT code (PAW, 480 eV, dipole correction) relaxed up to 6 Å on each side of the interface, and the same atoms of each slab alone, for up to three pairs of endings. The values are those of the pair with the highest work of separation less the cost of its two cuts, which is the potential's less what the bare slabs gain in DFT.", "check_against_measurements": {"summary": "The works were compared with published values for 30 pairs. The 6 pairs of solid elements, whose values rest on estimated surface energies, were 0.27 J/m² off (root mean square), but the 24 of a metal on a carbide, nitride or boride, mostly measured as liquid drops and then raised by 28% (the median by which the solid metals' calculated surface energies exceed their liquids' measured surface tensions), were 1.3 J/m² too high on average, and their differences hardly beat predicting none (1.15 against 1.26 J/m²). The work functions of 41 faces, nearly all of elements, were 0.31 eV off, and 0.11 eV too low on average. Works between other compounds, and the distance, are unchecked. About a fifth of the library was added after this comparison: most of its magnets, ordered alloys and semimetals, every crystal of over 24 atoms, and those with Pr, Nd or a noble gas.", "properties": {"work of separation": {"bar": "missed, with an error in a change of 1.18 J/m², against a bar of 0.45 and 1.44 for predicting no change", "least_change_taken_as_resolved": "1.45 J/m²"}, "contact potential": {"bar": "missed, with an error in a change of 0.41 eV, against a bar of 0.30 and 0.82 for predicting no change", "least_change_taken_as_resolved": "0.45 eV"}}}, "warnings": ["Nothing tests how far the two crystals would react in time, or whether this interface could be grown. Other faces, endings or oxygen contents can give very different values."], "caution": "Some of these results are doubtful; see the notes after them.", "substrate": {"formula": "Fe3Al2Si4", "space_group": "Cmcm", "lattice_lengths_A": [3.621, 12.104, 9.961], "face": "(021)", "cells_in_the_ending": 1, "outer_planes_before_relaxing": "FeAl, Si at 0.3 Å, Si at 1.0 Å, FeAl₂ at 1.6 Å", "on_the_relaxed_bare_face": "each element's outermost atom lies at a depth of 0.0 Å for Fe, 0.2 Å for Al and 0.3 Å for Si", "bare_work_function_eV": 4.37}, "film": {"formula": "MgAg", "space_group": "Pm-3m", "lattice_lengths_A": [3.286, 3.286, 3.286], "face": "(100)", "cells_in_the_ending": 1, "outer_planes_before_relaxing": "Ag, Mg at 1.6 Å", "on_the_relaxed_bare_face": "each element's outermost atom lies at a depth of 0.0 Å for Ag and 1.6 Å for Mg", "note": "The lattice lengths are the unstrained crystal's, and the bare levels the strained film's.", "bare_work_function_eV": 4.23}, "fit": "8 cells of MgAg(100) on 2 of Fe₃Al₂Si₄(021), with [012] along [100], in 84.4 Å² and 172 atoms; the film is strained by +0.4% and −2.7% in the plane and +1.9% along its normal", "values": {"work_of_separation_J_per_m2": 2.29, "shortest_distance_across_A": 2.5, "contact_potential_eV": -0.15}, "standard_errors": {}, "definitions": {"work_of_separation_J_per_m2": "The energy to part the interface into two relaxed slabs, with the film still strained.", "shortest_distance_across_A": "The shortest distance between an atom of the substrate and one of the film.", "contact_potential_eV": "The film's work function less the substrate's, on the bare faces that join."}, "search": ["the learned potential PET-MAD, with D3's dispersion, relaxed 48 placings of 6 pairs of endings, and has a work of separation of 2.51 J/m² for this one", "Fe₃Al₂Si₄ ends, before relaxing and in one cell of its face, in FeAl, Si at 0.3 Å, Si at 1.0 Å, FeAl₂ at 1.6 Å", "MgAg ends, before relaxing and in one cell of its face, in Ag, Mg at 1.6 Å"], "other_endings": ["in the same DFT with Fe₃Al₂Si₄ ending in Fe, FeSi₂ at 0.4 Å, AlSi at 0.8 Å, Si at 1.6 Å, which ranks 0.09 J/m² behind: contact potential −0.33 eV and work of separation 2.18 J/m², with a bare work function of 4.56 eV for Fe₃Al₂Si₄ and Ag–Si nearest across (its joined cell's furthest atom, of Ag, moved 1.19 Å)", "in the same DFT with Fe₃Al₂Si₄ ending in Si₂, Fe at 0.4 Å, Fe at 1.2 Å, FeSi₂ at 1.7 Å, which ranks 0.14 J/m² behind: contact potential −0.63 eV and work of separation 2.10 J/m², with a bare work function of 4.86 eV for Fe₃Al₂Si₄ and Ag–Si nearest across (its joined cell's furthest atom, of Ag, moved 1.10 Å)"], "bonding": "shortest distance across 2.50 Å (Ag–Fe, the film's atom first); contacts within 1.17 times their covalent radii and 0.7 Å of both atoms' shortest: Ag–Fe 11.8 per nm² at 2.50–3.12 Å, Ag–Si 7.1 per nm² at 2.52–2.79 Å, Ag–Al 15.4 per nm² at 2.62–3.09 Å, Mg–Fe 1.2 per nm² at 3.12 Å", "structure": {"cell_A": [[-7.241, 0.0, 0.0], [1.81, -11.656, 0.0], [0.0, 0.0, 43.2]], "symbols": "Si Si Fe Fe Si Si Fe Al Si Si Fe Al Al Fe Si Si Al Fe Si Si Fe Fe Si Si Fe Al Si Si Fe Al Al Fe Si Si Al Fe Si Si Fe Fe Si Si Fe Al Si Si Fe Al Al Fe Si Si Al Fe Si Si Fe Fe Si Si Fe Al Si Si Fe Al Al Fe Si Si Al Fe Si Si Fe Fe Si Si Fe Al Si Si Fe Al Al Fe Si Si Al Fe Si Si Fe Fe Si Si Fe Al Si Si Fe Al Al Fe Si Si Al Fe Mg Ag Mg Ag Mg Ag Mg Ag Mg Ag Mg Ag Mg Ag Mg Ag Mg Ag Mg Ag Mg Ag Mg Ag Mg Ag Mg Ag Mg Ag Mg Ag Mg Ag Mg Ag Mg Ag Mg Ag Mg Ag Mg Ag Mg Ag Mg Ag Mg Ag Mg Ag Mg Ag Mg Ag Mg Ag Mg Ag Mg Ag Mg Ag", "substrate_atoms": 108, "positions_from_the_learned_potential_A": [[-5.43, -11.54, 7.82], [-5.43, -8.13, 7.53], [-0.0, -9.54, 8.06], [-5.43, -6.07, 8.79], [-0.0, -7.46, 9.01], [-0.0, -4.68, 9.19], [-5.43, -0.02, 9.26], [-5.43, -2.63, 9.42], [-5.43, -9.93, 9.52], [-0.0, -1.06, 10.27], [0.0, -9.34, 10.71], [-5.43, -7.53, 10.84], [-5.43, -4.96, 10.96], [-0.0, -3.25, 11.11], [-0.0, -11.57, 11.57], [-5.43, -2.54, 12.28], [-5.43, -9.96, 12.33], [-0.0, -0.91, 12.6], [0.0, -8.11, 12.66], [0.0, -5.05, 12.7], [-5.43, -6.41, 13.09], [0.0, -3.01, 13.86], [-5.43, -4.39, 14.26], [-5.43, -1.3, 14.29], [-5.43, -8.53, 14.37], [-5.43, -11.11, 14.64], [-0.0, -6.9, 14.68], [-0.0, -9.52, 15.41], [-5.43, -6.19, 15.83], [-0.0, -4.44, 16.03], [0.0, -1.85, 16.09], [-5.43, -0.09, 16.29], [-5.43, -8.42, 16.71], [-5.43, -11.0, 17.47], [0.0, -6.83, 17.45], [-0.0, -9.43, 17.72], [-5.43, -5.0, 17.8], [-5.43, -1.87, 17.85], [0.01, -3.25, 18.23], [0.0, -11.53, 19.05], [0.04, -1.26, 19.47], [-5.45, -9.99, 19.64], [0.01, -5.37, 19.47], [0.01, -8.02, 19.7], [-5.42, -3.74, 19.77], [-5.45, -6.41, 20.5], [0.04, -3.1, 20.93], [-5.4, -1.29, 21.33], [-0.13, -10.33, 21.41], [-5.57, -8.56, 21.42], [0.01, -5.31, 21.8], [-0.04, -7.73, 22.72], [-5.46, -3.68, 22.72], [-5.38, -6.21, 22.8], [-1.81, -11.54, 7.82], [-1.81, -8.13, 7.53], [-3.62, -9.54, 8.06], [-1.81, -6.07, 8.79], [-3.62, -7.46, 9.01], [-3.62, -4.68, 9.19], [-1.81, -0.02, 9.26], [-1.81, -2.63, 9.42], [-1.81, -9.93, 9.52], [-3.62, -1.06, 10.27], [-3.62, -9.34, 10.71], [-1.81, -7.53, 10.84], [-1.81, -4.96, 10.96], [-3.62, -3.25, 11.11], [-3.62, -11.57, 11.57], [-1.81, -2.54, 12.28], [-1.81, -9.96, 12.33], [-3.62, -0.91, 12.6], [-3.62, -8.11, 12.66], [-3.62, -5.05, 12.7], [-1.81, -6.41, 13.09], [-3.62, -3.01, 13.86], [-1.81, -4.39, 14.26], [-1.81, -1.3, 14.29], [-1.81, -8.53, 14.37], [-1.81, -11.11, 14.64], [-3.62, -6.9, 14.68], [-3.62, -9.52, 15.41], [-1.81, -6.19, 15.83], [-3.62, -4.44, 16.03], [-3.62, -1.85, 16.09], [-1.81, -0.09, 16.29], [-1.81, -8.42, 16.71], [-1.81, -11.02, 17.44], [-3.62, -6.85, 17.46], [-3.62, -9.42, 17.73], [-1.81, -5.0, 17.81], [-1.8, -1.88, 17.86], [-3.62, -3.24, 18.22], [-3.62, -11.5, 19.06], [-3.63, -1.24, 19.47], [-1.82, -9.89, 19.52], [-3.64, -5.37, 19.42], [-3.66, -8.05, 19.74], [-1.8, -3.73, 19.79], [-1.82, -6.39, 20.42], [-3.63, -3.06, 20.92], [-1.77, -1.33, 21.2], [-3.59, -10.28, 21.52], [-1.73, -8.52, 21.29], [-3.67, -5.23, 21.7], [-3.64, -7.85, 22.36], [-1.77, -3.76, 22.53], [-1.97, -6.34, 22.71], [-1.2, -11.27, 35.67], [-5.16, -0.34, 34.09], [-1.2, -11.27, 32.4], [-5.16, -0.34, 30.77], [-1.2, -11.27, 29.09], [-5.1, -0.4, 27.5], [-1.19, -11.4, 25.61], [-5.3, -0.05, 23.81], [-4.37, -2.53, 35.67], [-6.51, -3.26, 34.09], [-4.36, -2.53, 32.4], [-6.51, -3.26, 30.77], [-4.36, -2.53, 29.09], [-6.52, -3.24, 27.49], [-4.57, -2.45, 25.67], [-0.15, -1.85, 23.34], [-0.07, -1.07, 35.67], [-2.21, -1.8, 34.09], [-0.07, -1.07, 32.4], [-2.21, -1.8, 30.77], [-0.06, -1.07, 29.09], [-2.26, -1.77, 27.48], [-0.07, -0.95, 25.89], [-3.15, -1.72, 23.4], [-2.78, -6.9, 35.67], [-4.93, -7.63, 34.09], [-2.78, -6.9, 32.4], [-4.93, -7.63, 30.77], [-2.78, -6.9, 29.09], [-4.92, -7.72, 27.36], [-2.8, -7.02, 25.59], [-5.12, -8.19, 24.36], [-5.72, -5.44, 35.67], [-0.63, -6.17, 34.09], [-5.72, -5.44, 32.4], [-0.63, -6.17, 30.77], [-5.72, -5.44, 29.09], [-0.64, -6.1, 27.4], [-5.53, -5.44, 25.85], [-0.42, -5.98, 24.61], [-1.42, -3.99, 35.67], [-3.57, -4.71, 34.09], [-1.42, -3.99, 32.4], [-3.57, -4.72, 30.77], [-1.42, -3.99, 29.09], [-3.46, -4.65, 27.36], [-1.32, -3.64, 25.64], [-3.49, -4.65, 24.33], [-4.14, -9.81, 35.67], [0.95, -10.54, 34.09], [-4.14, -9.82, 32.4], [0.95, -10.54, 30.77], [-4.14, -9.81, 29.09], [0.88, -10.54, 27.49], [-4.04, -9.99, 25.9], [1.03, -10.71, 23.71], [0.16, -8.36, 35.67], [-1.99, -9.09, 34.09], [0.16, -8.36, 32.4], [-1.99, -9.09, 30.77], [0.16, -8.36, 29.09], [-2.0, -9.11, 27.48], [0.0, -8.47, 25.84], [-1.92, -9.27, 23.87]], "relaxed_positions_A": [[-5.43, -11.54, 7.82], [-5.43, -8.13, 7.53], [-0.0, -9.54, 8.06], [-5.43, -6.07, 8.79], [-0.0, -7.46, 9.01], [-0.0, -4.68, 9.19], [-5.43, -0.02, 9.26], [-5.43, -2.63, 9.42], [-5.43, -9.93, 9.52], [-0.0, -1.06, 10.27], [0.0, -9.34, 10.71], [-5.43, -7.53, 10.84], [-5.43, -4.96, 10.96], [-0.0, -3.25, 11.11], [-0.0, -11.57, 11.57], [-5.43, -2.54, 12.28], [-5.43, -9.96, 12.33], [-0.0, -0.91, 12.6], [0.0, -8.11, 12.66], [0.0, -5.05, 12.7], [-5.43, -6.41, 13.09], [0.0, -3.01, 13.86], [-5.43, -4.39, 14.26], [-5.43, -1.3, 14.29], [-5.43, -8.53, 14.37], [-5.43, -11.11, 14.64], [0.0, -6.9, 14.68], [0.0, -9.52, 15.41], [-5.43, -6.19, 15.83], [0.0, -4.44, 16.03], [0.0, -1.85, 16.09], [-5.43, -0.09, 16.29], [-5.43, -8.42, 16.71], [-5.43, -11.01, 17.48], [0.0, -6.82, 17.47], [0.0, -9.42, 17.72], [-5.43, -4.99, 17.81], [-5.43, -1.87, 17.87], [0.0, -3.25, 18.24], [0.01, -11.53, 19.07], [0.03, -1.26, 19.48], [-5.45, -9.93, 19.6], [0.01, -5.38, 19.52], [0.01, -7.99, 19.73], [-5.42, -3.76, 19.8], [-5.44, -6.4, 20.55], [0.04, -3.1, 20.95], [-5.41, -1.3, 21.36], [-0.08, -10.33, 21.39], [-5.55, -8.56, 21.45], [0.01, -5.3, 21.84], [-0.03, -7.75, 22.74], [-5.46, -3.66, 22.78], [-5.4, -6.21, 22.85], [-1.81, -11.54, 7.82], [-1.81, -8.13, 7.53], [-3.62, -9.54, 8.06], [-1.81, -6.07, 8.79], [-3.62, -7.46, 9.01], [-3.62, -4.68, 9.19], [-1.81, -0.02, 9.26], [-1.81, -2.63, 9.42], [-1.81, -9.93, 9.52], [-3.62, -1.06, 10.27], [-3.62, -9.34, 10.71], [-1.81, -7.53, 10.84], [-1.81, -4.96, 10.96], [-3.62, -3.25, 11.11], [-3.62, -11.57, 11.57], [-1.81, -2.54, 12.28], [-1.81, -9.96, 12.33], [-3.62, -0.91, 12.6], [-3.62, -8.11, 12.66], [-3.62, -5.05, 12.7], [-1.81, -6.41, 13.09], [-3.62, -3.01, 13.86], [-1.81, -4.39, 14.26], [-1.81, -1.3, 14.29], [-1.81, -8.53, 14.37], [-1.81, -11.11, 14.64], [-3.62, -6.9, 14.68], [-3.62, -9.52, 15.41], [-1.81, -6.19, 15.83], [-3.62, -4.44, 16.03], [-3.62, -1.85, 16.09], [-1.81, -0.09, 16.29], [-1.81, -8.42, 16.71], [-1.81, -11.02, 17.47], [-3.62, -6.83, 17.48], [-3.62, -9.41, 17.73], [-1.81, -4.98, 17.83], [-1.81, -1.87, 17.88], [-3.62, -3.25, 18.24], [-3.62, -11.51, 19.06], [-3.63, -1.25, 19.48], [-1.82, -9.87, 19.53], [-3.64, -5.39, 19.48], [-3.64, -8.02, 19.76], [-1.8, -3.74, 19.82], [-1.81, -6.38, 20.49], [-3.63, -3.06, 20.95], [-1.77, -1.33, 21.22], [-3.6, -10.26, 21.47], [-1.74, -8.52, 21.32], [-3.66, -5.23, 21.76], [-3.62, -7.84, 22.39], [-1.77, -3.73, 22.59], [-1.95, -6.34, 22.78], [-1.2, -11.28, 35.8], [-5.16, -0.35, 34.22], [-1.2, -11.28, 32.53], [-5.16, -0.35, 30.9], [-1.2, -11.28, 29.22], [-5.1, -0.42, 27.63], [-1.23, -11.39, 25.68], [-5.35, 0.04, 23.79], [-4.37, -2.53, 35.8], [-6.52, -3.26, 34.22], [-4.37, -2.54, 32.53], [-6.52, -3.26, 30.9], [-4.37, -2.53, 29.22], [-6.55, -3.26, 27.56], [-4.58, -2.43, 25.73], [-0.14, -1.82, 23.36], [-0.07, -1.08, 35.8], [-2.22, -1.81, 34.22], [-0.07, -1.08, 32.53], [-2.22, -1.81, 30.9], [-0.07, -1.08, 29.22], [-2.26, -1.77, 27.57], [-0.06, -0.95, 25.92], [-3.19, -1.67, 23.42], [-2.78, -6.91, 35.8], [-4.93, -7.63, 34.22], [-2.78, -6.91, 32.53], [-4.93, -7.63, 30.9], [-2.78, -6.9, 29.22], [-4.92, -7.72, 27.49], [-2.82, -7.02, 25.7], [-5.08, -8.26, 24.39], [-5.73, -5.45, 35.8], [-0.63, -6.18, 34.22], [-5.73, -5.45, 32.53], [-0.63, -6.18, 30.9], [-5.73, -5.45, 29.22], [-0.66, -6.11, 27.51], [-5.52, -5.46, 25.96], [-0.4, -6.06, 24.71], [-1.43, -3.99, 35.8], [-3.58, -4.72, 34.22], [-1.43, -3.99, 32.53], [-3.58, -4.72, 30.9], [-1.43, -3.99, 29.22], [-3.44, -4.62, 27.45], [-1.33, -3.66, 25.67], [-3.52, -4.65, 24.39], [-4.14, -9.82, 35.8], [0.95, -10.55, 34.22], [-4.14, -9.82, 32.53], [0.95, -10.55, 30.9], [-4.14, -9.82, 29.22], [0.89, -10.57, 27.58], [-4.03, -10.0, 26.01], [0.9, -10.73, 23.79], [0.16, -8.36, 35.8], [-1.99, -9.09, 34.22], [0.16, -8.36, 32.53], [-1.99, -9.09, 30.9], [0.16, -8.36, 29.22], [-1.99, -9.09, 27.61], [0.03, -8.51, 25.92], [-1.93, -9.22, 23.96]], "largest_force_eV_per_A": 0.053}, "notes_on_the_results": {"warnings": ["The joined cell has rearranged, moving an atom of Ag in MgAg by 1.9 Å, and another search could end elsewhere."]}, "run_times": ["structure search with the learned potential PET-MAD and D3 (172 atoms): 510 s on 16 vCPUs (AMD EPYC).", "r²SCAN+rVV10 relaxation of a slab in our DFT code, 7 runs (64 to 172 atoms): 23 to 592 s each on 16 vCPUs (AMD EPYC, Intel Xeon).", "r²SCAN+rVV10 single point of a slab in our DFT code, 7 runs (64 to 172 atoms): 48 to 579 s each on 16 vCPUs (AMD EPYC)."]}